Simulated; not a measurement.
{"material": "amorphous SiO₂/largely crystalline HfO₂ with an oxide layer of 50% Ba and 50% Bi", "family": "dipole layers between amorphous silica and largely crystalline hafnia", "design": {"dopant": "Ba", "codopant": "Bi", "share": 50}, "added_cations_1e14_per_cm2": {"Ba": 3.63, "Bi": 3.63}, "method": "Learned potentials made this structure. NEP89 quenched the two films, and PET-MAD relaxed them, and then, with every mass set to 25 u, melted the middle of the stack at 5000 K, held it at 3200 K for 4.5 ps, cooled it to 1400 K in 9 ps and then to 100 K, and relaxed it. r²SCAN at 500 eV (PAW, Γ point, dipole correction) then relaxed it for up to 12 steps, towards 0.12 eV/Å. Atoms tagged 0 stayed where the potentials put them, and those tagged 2 moved as one body. The undoped stacks' and crystalline oxides' values were calculated beforehand in the DFT code, with the same PAW files. A threshold shift is the vacuum step of a blank, which is the same stack with a layer of HfO₂, less this stack's.", "check_against_measurements": "This method missed its check: for six elements, differences between mean shifts were 0.32 V off, where 0.25 was allowed and predicting no change gives 0.44. That supports a large change's direction, and not its size. The other quantities are unchecked. No measured shift was compared for Ba. No measured shift was compared for Bi.", "limits": "There is no silicon channel, gate metal or fixed charge, and the layer was put at the interface by hand. The potentials have no explicit long-range electrostatics. PET-MAD's energies favour large dipoles more than r²SCAN's do, so it probably exaggerates differences between layers. The slab's free faces can set its gap. The melt's height is fixed by an assumed volume for each oxide, which the added thickness mostly repeats.", "note": "This is one small glass. Its step scatters from glass to glass by 0.6 to 1.2 V, depending on the layer, so only the mean of many is a prediction. A state's shares are as the DFT code divides it among the atoms, and another division would give other shares.", "zero_of_the_shifts": "The blank only adds HfO₂ to HfO₂, which should shift nothing, yet its vacuum step lies 0.26 ± 0.05 V from that of the stack with no layer, for an unknown cause. So the zero of these shifts is unsure by about that much, and those from the blank were mostly more negative than the measured ones.", "threshold_shift_of_all_cells_V": {"mean": -1.156, "standard_error": 0.077, "cells": 127, "mean_from_the_stack_with_no_layer": -0.893}, "r2SCAN": {"vacuum_step_hafnia_less_silica_eV": -0.92, "slab_gap_eV": 3.642, "highest_filled_state_shares": {"O": 0.94, "Si": 0.0, "Hf": 0.04, "Ba": 0.0, "Bi": 0.01}, "lowest_empty_state_shares": {"O": 0.48, "Si": 0.02, "Hf": 0.04, "Ba": 0.01, "Bi": 0.44}, "threshold_shift_V": -0.182, "largest_force_left_eV_per_angstrom": 0.477, "dopants": {"Ba": {"effective_coordination_number": 6.36, "oxygen_bond_angstrom": 2.741, "share_of_its_oxygens_on_Si": 0.5, "share_of_its_oxygens_on_Hf": 0.58}, "Bi": {"effective_coordination_number": 3.8, "oxygen_bond_angstrom": 2.207, "share_of_its_oxygens_on_Si": 0.6, "share_of_its_oxygens_on_Hf": 0.4}}, "Si_O_Si_bridges": 42, "oxygens_on_one_Si": 12, "O_O_bonds": 0}, "structure_from_the_learned_potentials": {"cell_angstrom": [10.5, 10.5, 30.0], "elements": "O Si O Si O O Si Si O Si O Si O O O O Si O O O O Si Si O O O Si O O O O O Si O O O O Si O O O O Si O O Si Si Si O O O Si O O Si O O O O O O Si Si O O O O O Si Si Si Si O O O O O Hf O Hf O Hf O O O O Hf O O O Hf O O O Hf Hf O O O O O Hf O O O Hf O O O O O Hf Hf Hf Hf Hf Hf O O Hf O O O O Hf Hf O Hf O O Hf O Hf O O O O Hf Hf Hf O O O O Ba Ba O O O O O Bi Ba Bi O O Bi O O Ba Bi O", "tags": "110001111000001110101000011001101010100010010100000011001001111111111100121211121111221212211211111221221222122112122122212212122222111122121211111111111111111111", "positions_angstrom": [[7.807, 1.539, 12.996], [6.256, 2.036, 12.984], [5.775, 4.204, 5.718], [0.482, 7.724, 6.361], [7.397, 4.171, 7.728], [2.906, 3.642, 10.109], [5.653, 10.23, 11.248], [8.828, 6.847, 15.21], [5.641, 2.047, 14.497], [7.151, 4.893, 6.281], [1.87, 5.605, 8.597], [2.647, 4.184, 8.607], [4.549, 8.046, 6.619], [10.038, 4.964, 7.593], [6.995, 2.676, 9.831], [6.973, 5.215, 10.413], [6.322, 6.598, 10.008], [0.224, 9.252, 5.817], [7.546, 7.679, 9.93], [6.677, 8.81, 7.732], [5.41, 1.23, 11.844], [1.114, 0.074, 6.269], [10.056, 5.0, 5.961], [2.691, 8.866, 8.522], [0.391, 0.531, 7.638], [0.951, 4.223, 11.721], [2.535, 3.965, 11.642], [0.072, 7.45, 7.937], [1.223, 1.496, 5.488], [10.168, 5.85, 10.083], [9.785, 9.748, 12.094], [8.544, 4.627, 5.457], [2.803, 9.103, 10.132], [0.797, 4.043, 5.481], [2.923, 2.79, 12.7], [3.434, 2.932, 5.772], [6.742, 10.159, 10.011], [5.918, 7.465, 7.25], [4.088, 4.281, 7.871], [10.306, 6.548, 5.479], [3.831, 7.514, 13.37], [8.363, 1.619, 7.823], [0.286, 5.98, 8.617], [0.752, 1.414, 12.269], [2.669, 10.062, 6.323], [7.308, 3.769, 10.984], [9.507, 0.617, 8.445], [7.537, 9.067, 9.078], [5.611, 6.534, 8.542], [2.092, 7.518, 6.309], [8.942, 9.605, 8.55], [4.738, 3.371, 6.675], [6.406, 3.561, 12.344], [9.932, 1.007, 9.989], [7.131, 2.637, 8.212], [1.788, 3.089, 7.735], [8.902, 3.765, 11.321], [5.706, 2.26, 7.445], [6.842, 6.506, 6.313], [5.23, 6.948, 11.144], [4.208, 9.76, 10.611], [0.222, 0.288, 11.222], [3.8, 6.898, 11.883], [2.716, 7.647, 10.912], [3.343, 5.322, 12.108], [1.502, 9.942, 10.622], [6.237, 9.403, 12.517], [2.64, 0.124, 13.557], [1.936, 1.598, 13.41], [10.026, 4.927, 11.419], [1.808, 2.898, 6.097], [3.081, 8.616, 6.957], [0.638, 0.304, 18.785], [2.0, 9.034, 24.539], [5.35, 9.966, 16.871], [5.5, 9.032, 24.535], [5.568, 5.87, 20.757], [0.269, 6.623, 20.413], [9.254, 7.914, 20.239], [3.751, 2.634, 24.101], [1.941, 2.576, 20.038], [3.621, 1.62, 20.478], [4.016, 8.249, 19.217], [10.067, 5.818, 15.381], [3.753, 4.104, 22.71], [7.252, 4.103, 22.719], [5.388, 4.1, 18.6], [2.009, 6.591, 24.483], [1.812, 7.897, 20.368], [0.25, 4.107, 22.722], [7.249, 2.63, 24.106], [6.851, 0.776, 18.571], [5.522, 0.194, 20.827], [8.999, 6.59, 24.49], [3.604, 6.496, 20.324], [0.285, 1.388, 20.424], [2.032, 0.117, 20.959], [1.496, 8.356, 17.548], [1.955, 5.44, 20.967], [2.003, 3.783, 24.531], [7.254, 1.378, 22.519], [5.386, 9.754, 18.98], [3.758, 6.632, 22.525], [0.242, 1.381, 22.524], [3.698, 5.101, 18.95], [5.503, 5.221, 23.007], [0.248, 9.352, 22.725], [7.253, 6.63, 22.528], [0.19, 5.793, 18.517], [3.748, 9.352, 22.718], [8.998, 3.781, 24.539], [9.055, 4.295, 18.797], [0.952, 6.6, 16.689], [3.751, 7.883, 24.112], [2.148, 9.408, 19.113], [0.25, 7.886, 24.119], [9.0, 5.222, 23.015], [8.894, 0.386, 20.811], [5.501, 1.338, 24.471], [7.25, 7.882, 24.115], [3.749, 1.377, 22.519], [4.851, 2.654, 17.325], [7.252, 9.35, 22.721], [5.501, 6.588, 24.485], [6.121, 1.221, 16.53], [0.248, 2.634, 24.109], [5.64, 5.118, 16.879], [5.501, 10.466, 23.002], [0.252, 6.633, 22.533], [8.998, 9.033, 24.543], [1.998, 10.469, 23.008], [5.497, 3.78, 24.532], [7.509, 6.88, 20.389], [8.781, 7.661, 16.627], [7.896, 0.818, 15.804], [7.269, 3.336, 18.936], [1.998, 1.342, 24.476], [8.998, 10.47, 23.009], [7.296, 1.754, 20.301], [2.003, 5.223, 23.009], [3.595, 0.395, 18.861], [8.996, 1.339, 24.482], [6.786, 8.379, 19.264], [7.584, 5.874, 18.599], [4.396, 4.565, 14.775], [1.911, 3.069, 17.403], [9.346, 2.762, 20.104], [2.358, 5.411, 16.253], [1.39, 2.225, 14.773], [9.694, 5.885, 12.642], [9.138, 7.968, 14.057], [0.296, 7.746, 12.834], [9.407, 3.2, 14.759], [3.156, 8.986, 14.791], [5.26, 2.753, 20.293], [7.367, 6.168, 15.081], [7.962, 10.022, 13.706], [1.335, 7.95, 14.814], [9.019, 5.387, 20.824], [8.986, 9.689, 18.114], [6.569, 6.968, 16.987], [9.812, 3.435, 17.258]]}, "structure_after_r2SCAN": {"cell_angstrom": [10.5, 10.5, 30.0], "elements": "O Si O Si O O Si Si O Si O Si O O O O Si O O O O Si Si O O O Si O O O O O Si O O O O Si O O O O Si O O Si Si Si O O O Si O O Si O O O O O O Si Si O O O O O Si Si Si Si O O O O O Hf O Hf O Hf O O O O Hf O O O Hf O O O Hf Hf O O O O O Hf O O O Hf O O O O O Hf Hf Hf Hf Hf Hf O O Hf O O O O Hf Hf O Hf O O Hf O Hf O O O O Hf Hf Hf O O O O Ba Ba O O O O O Bi Ba Bi O O Bi O O Ba Bi O", "tags": "110001111000001110101000011001101010100010010100000011001001111111111100121211121111221212211211111221221222122112122122212212122222111122121211111111111111111111", "positions_angstrom": [[7.658, 1.521, 12.816], [6.13, 2.068, 12.798], [5.775, 4.204, 5.718], [0.482, 7.724, 6.361], [7.397, 4.171, 7.728], [3.154, 3.601, 10.032], [5.624, 10.251, 11.171], [8.406, 6.889, 14.723], [5.438, 2.179, 14.249], [7.151, 4.893, 6.281], [1.87, 5.605, 8.597], [2.647, 4.184, 8.607], [4.549, 8.046, 6.619], [10.038, 4.964, 7.593], [6.95, 2.681, 9.807], [7.038, 5.26, 10.366], [6.276, 6.606, 10.024], [0.224, 9.252, 5.817], [7.481, 7.713, 9.972], [6.677, 8.81, 7.732], [5.288, 1.26, 11.669], [1.114, 0.074, 6.269], [10.056, 5.0, 5.961], [2.691, 8.866, 8.522], [0.391, 0.531, 7.638], [0.958, 3.857, 11.148], [2.538, 3.867, 11.496], [0.072, 7.45, 7.937], [1.223, 1.496, 5.488], [10.114, 5.833, 10.066], [9.645, 9.807, 11.911], [8.544, 4.627, 5.457], [2.768, 9.108, 10.123], [0.797, 4.043, 5.481], [2.876, 2.763, 12.624], [3.434, 2.932, 5.772], [6.731, 10.195, 9.953], [5.918, 7.465, 7.25], [4.088, 4.281, 7.871], [10.306, 6.548, 5.479], [3.724, 7.458, 13.346], [8.363, 1.619, 7.823], [0.286, 5.98, 8.617], [0.676, 1.38, 12.295], [2.669, 10.062, 6.323], [7.278, 3.795, 10.92], [9.507, 0.617, 8.445], [7.537, 9.067, 9.078], [5.611, 6.534, 8.542], [2.092, 7.518, 6.309], [8.942, 9.605, 8.55], [4.738, 3.371, 6.675], [6.319, 3.609, 12.224], [9.948, 1.086, 9.943], [7.131, 2.637, 8.212], [1.788, 3.089, 7.735], [8.857, 3.705, 11.269], [5.706, 2.26, 7.445], [6.842, 6.506, 6.313], [5.129, 6.837, 11.137], [4.206, 9.692, 10.567], [0.184, 0.326, 11.176], [3.678, 6.866, 11.859], [2.632, 7.66, 10.888], [3.111, 5.314, 12.029], [1.483, 9.976, 10.605], [6.223, 9.465, 12.458], [2.628, 0.192, 13.611], [1.889, 1.622, 13.389], [10.109, 4.727, 11.288], [1.808, 2.898, 6.097], [3.081, 8.616, 6.957], [0.295, 0.562, 18.286], [1.629, 9.318, 24.042], [5.034, 10.259, 16.464], [5.13, 9.316, 24.038], [5.22, 6.098, 20.193], [-0.116, 6.947, 19.946], [8.846, 8.206, 19.771], [3.38, 2.918, 23.604], [1.604, 2.848, 19.637], [3.33, 1.933, 20.005], [3.676, 8.523, 18.764], [9.579, 5.879, 15.169], [3.382, 4.388, 22.213], [6.882, 4.387, 22.222], [5.191, 4.597, 18.25], [1.638, 6.875, 23.986], [1.416, 8.179, 19.742], [-0.121, 4.391, 22.225], [6.879, 2.914, 23.608], [6.537, 1.009, 18.204], [5.09, 0.461, 20.374], [8.629, 6.874, 23.993], [3.199, 6.736, 19.823], [-0.037, 1.657, 19.931], [1.691, 0.374, 20.446], [1.335, 8.694, 16.88], [1.542, 5.752, 20.486], [1.633, 4.067, 24.034], [6.884, 1.662, 22.022], [5.03, 10.035, 18.547], [3.388, 6.916, 22.027], [-0.128, 1.665, 22.027], [3.289, 5.169, 18.661], [5.132, 5.505, 22.51], [-0.123, 9.636, 22.228], [6.883, 6.914, 22.031], [-0.217, 6.15, 18.062], [3.378, 9.636, 22.221], [8.628, 4.065, 24.042], [8.771, 4.542, 18.365], [0.536, 6.852, 16.226], [3.381, 8.167, 23.614], [1.827, 9.732, 18.569], [-0.121, 8.17, 23.621], [8.63, 5.506, 22.517], [8.559, 0.656, 20.32], [5.131, 1.622, 23.974], [6.88, 8.166, 23.618], [3.379, 1.661, 22.022], [4.796, 3.171, 16.83], [6.882, 9.634, 22.223], [5.131, 6.872, 23.987], [5.89, 1.513, 16.191], [-0.122, 2.918, 23.612], [4.881, 5.898, 16.725], [5.131, 10.75, 22.504], [-0.118, 6.917, 22.036], [8.628, 9.318, 24.046], [1.628, 10.754, 22.51], [5.127, 4.064, 24.034], [7.152, 7.142, 19.905], [8.48, 8.058, 15.865], [7.689, 1.07, 15.592], [7.0, 3.58, 18.41], [1.628, 1.626, 23.978], [8.628, 10.754, 22.511], [7.014, 2.068, 19.851], [1.633, 5.507, 22.512], [3.271, 0.734, 18.35], [8.626, 1.623, 23.985], [6.411, 8.61, 18.747], [7.174, 6.106, 18.09], [4.352, 4.771, 14.569], [1.782, 3.398, 17.062], [8.999, 3.058, 19.736], [1.965, 5.72, 15.848], [1.289, 2.324, 14.682], [10.139, 5.506, 12.676], [8.634, 7.647, 13.29], [0.043, 7.658, 12.408], [9.331, 3.234, 14.491], [2.813, 8.931, 14.778], [4.98, 3.054, 19.815], [6.933, 6.213, 14.819], [7.98, 10.033, 13.544], [0.898, 8.042, 14.324], [8.644, 5.671, 20.33], [8.649, 9.956, 17.638], [6.222, 7.432, 16.542], [9.673, 3.585, 16.988]]}, "run_times": ["melt and quench of 2 cells with the learned potential PET-MAD, 64 runs (162 atoms): 2,281 to 5,493 s each on 4 vCPUs (AMD EPYC, Intel Xeon).", "r²SCAN relaxation, 128 runs (162 atoms): 98 to 1,058 s each on 16 vCPUs (AMD EPYC, Intel Xeon).", "HSE06 single point, 4 runs (162 atoms): 398 to 1,083 s each on 16 vCPUs (AMD EPYC, Intel Xeon)."]}